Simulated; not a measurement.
{"formula": "ScIn", "space_group": "P4/mmm", "property": "Bader charges", "method": {"name": "r²SCAN, with Bader's analysis of the density", "program": "our DFT code", "known_error": "In our tests on over 100 crystals, our DFT code's and VASP's mean charges of an element differed by 0.01 e in the median, and by about 0.3 e at most, in perchlorates, where our DFT code's match a calculation with all the electrons."}, "notes": ["A Bader charge is not an oxidation state: in a salt it's usually smaller, and in an alloy it also counts how the atoms share the space.", "Our own script averages the atoms' charges, and gives any maximum of the density on a bond between two like atoms of a non-metal or metalloid to those atoms.", "Electrons between the atoms, as in an electride, count as an atom's unless the density has a maximum there."], "caution": "The crystal's structure or ground state is in some doubt; see the notes after the results.", "structure": {"cell": {"a": 3.197, "c": 4.359}, "sites": [["Sc", "1a", 0, 0, 0], ["In", "1d", 0.5, 0.5, 0.5]], "relaxed_in": "r²SCAN", "starting_structure": "a calculated one from the Open Quantum Materials Database"}, "values": {"mean_charges_e": {"Sc": 1.26, "In": -1.26}, "mean_basin_volumes_Å3": {"Sc": 13.8, "In": 30.7}}, "ground_state": {"method": "r²SCAN", "program": "our DFT code", "energy_above_hull_meV_per_atom": 0, "magnetic_order": "antiferromagnetic"}, "notes_on_the_results": {"notes": ["The remaining notes are on the crystal's structure and ground state.", "The crystal's relaxation began in space group Pm-3m with 2 atoms in the primitive cell, and didn't keep that symmetry.", "Learned potentials relaxed some other structures of this formula and put them higher, and DFT didn't calculate them, so one may still be lower.", "Only some starts reach its moments, and DFT often gives such a metal moments that the real one lacks, so this one's may not be real.", "Against the structure on which the magnetic orders were first compared, the lowest one's relaxation strains the crystal by up to 20.6%."]}, "run_times": {"this_property": ["Our DFT code, r²SCAN single point with Bader charges (4 atoms, 2,744 k-points, spin-polarised): 50 s on 4 vCPUs (Intel Xeon)."]}}